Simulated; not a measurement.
{"pair": "Pd–Hf", "atomic_numbers": [46, 72], "series": ["Short-range repulsion between Pd and another atom", "Short-range repulsion between Hf and another atom"], "about": "The energy of two neutral atoms as they're pushed together, over that of the separate atoms in the same method. It sets how an ion scatters and slows in plasma etching, sputtering and implantation. Each value is that of the lowest electronic state found with the nuclei at rest. A real collision can be too fast to stay in that state, and can eject electrons, and in a solid the neighbours change the last few eV.", "method": "All-electron calculations in PySCF, spin-unrestricted, with scalar relativity (spin-free X2C), Gaussian nuclei, density fitting and no spin–orbit coupling. The basis is Dyall's uncontracted all-electron triple-zeta one, to which we added even-tempered diffuse functions, and d and f functions in its gaps. It has no counterpoise correction. Of the functionals, r²SCAN is the main one, and only ωB97M-V has a term for dispersion.", "search": "At each distance r²SCAN searched the spins and the numbers of filled σ, π, δ and φ orbitals, in the like double-zeta basis, with real orbitals and the symmetry C2v. It moved one electron at a time, tried the neighbouring distances' configurations and orbitals, and tried opposite spins on the two atoms. The other methods ranked up to twelve of its configurations within 2 eV of its lowest, in that basis. Its own lowest few and each of theirs were then run in the triple-zeta basis, where each method gives its lowest. They all start from r²SCAN's orbitals, so they can miss a state that it puts higher or lacks, as where Hartree–Fock would part the two spins further, or slide into another of the same symmetry. No solution's stability was tested, so one may be a saddle point, and too high. For each free atom, up to eight within 2 eV were run in every method. A d-block atom was also run from every high-spin filling of its s and d orbitals, and of their hybrids. Under about 100 eV, Hartree–Fock then made a like search of its own for the pair, and gives the lower of its two results. MP2 and CCSD(T) weren't run on that search's states.", "correlated_methods": "CCSD(T) is unrestricted MP2 in the triple-zeta basis, plus the difference between CCSD(T) and MP2 in the double-zeta one, without its highest empty orbitals. For the pair it's the lowest over the configurations that are lowest in r²SCAN, ωB97M-V or MP2. A run with an amplitude over 0.6 has broken down, and isn't counted, for the pair or for an atom. CCSD(T) also needs the same Hartree–Fock determinant in both bases. So under 100 eV it isn't given where a jump in the difference between their MP2 correlation energies suggests otherwise, as at about 0.2% of points. MP2 and CCSD(T) correlate the outer 44 of the 118 electrons, and are given only at distances where a gap still lies between those and the rest. In MP2 tests of four heavy pairs that freeze shallow shells, that raised the repulsion by up to 4% at 20 to 110 eV, and by up to 16% at a few eV.", "formulas": "ZBL, Kr–C and Molière aren't calculations of this pair. They're the general screened Coulomb formulas that simulators of sputtering and implantation use, with the last two on Firsov's screening length, as in SDTrimSP's manual (Mutzke et al., report IPP 2019-02).", "numerical_checks": "A sample of 89 pairs was searched again, about twice as widely. Atoms with open d shells are the hardest to search, and there is one such atom in 39 of those pairs, and two in 14. Of the sample's 1845 distances, the second search was over 0.05 eV lower at 5 (at worst by 0.08 eV, for Mg–La at 2.2 Å, or 4% of its energy of 2.11 eV), and the first at 4 (at worst by 0.12 eV, for Br–Zr at 2 Å, or 7.1% of its energy of -1.67 eV). At 24 test geometries of 12 pairs, a much finer grid, exact integrals on the same density, and dropping fewer nearly dependent functions each moved r²SCAN's repulsion by at most 0.004 eV, and at most 0.7%.", "lab_check": "This sort of pair hasn't been checked against measurements, which we have only for pairs of noble gases. Pairs of noble gases missed our check against 26 curves of 14 pairs, which were fitted to the scattering of fast beams between 1954 and 1974, and mostly come from one review (Leonas, Sov. Phys. Usp. 15, 266 (1973)). At the middles of those curves, from 0.4 to 78 eV, r²SCAN's closest approach is off by a mean 5.4% (the mark was 5%, the signed mean is +3.7% and the worst 13%), CCSD(T)'s by 5.4% and the ZBL formula's by 9.7%. In its changes between pairs, of a mean 0.61 Å, r²SCAN is off by 21% (the mark was a third), with the right sign in 219 of the 222 over 0.1 Å.", "doubts": ["All the methods lack spin–orbit coupling, which is strong in Hf. In rough tests of six pairs with W, Pt, Pb or Bi (smeared r²SCAN without spin, in the double-zeta basis), it raised the repulsion by 8 to 48% at 2 to 5 eV, and moved it by up to 5% near 35 eV, and by at most 0.6% over 200 eV. So the last few eV are probably too low, and the free atom's spin needn't be the real one's.", "Some of these results are doubtful; see the notes after them."], "free_atoms_in_r²SCAN": {"Pd": {"spin": 0, "highest_filled_level_eV": -4.03, "spin_in_other_methods": {"Hartree–Fock": 2}}, "Hf": {"spin": 2, "highest_filled_level_eV": -3.78}}, "energies_eV": [{"distance_Å": 0.35, "r²SCAN": 10949.1, "LDA": 10925.7, "PBE0": 10943.5, "ωB97M-V": 10949.6, "Hartree–Fock": 10956.6, "ZBL": 11979.7, "Kr–C": 10709.6, "Molière": 12307.7}, {"distance_Å": 0.4, "r²SCAN": 7479.5, "LDA": 7461.1, "PBE0": 7475.1, "ωB97M-V": 7480.3, "Hartree–Fock": 7483.5, "MP2": 7481.6, "CCSD(T)": 7482.5, "ZBL": 8222.4, "Kr–C": 7274.9, "Molière": 8746.7}, {"distance_Å": 0.45, "r²SCAN": 5188.2, "LDA": 5174.1, "PBE0": 5184.8, "ωB97M-V": 5189.1, "Hartree–Fock": 5189.2, "MP2": 5187.2, "CCSD(T)": 5188.3, "ZBL": 5804.3, "Kr–C": 5077.2, "Molière": 6345.3}, {"distance_Å": 0.5, "r²SCAN": 3642.2, "LDA": 3631.4, "PBE0": 3640.0, "ωB97M-V": 3643.5, "Hartree–Fock": 3641.7, "MP2": 3638.2, "CCSD(T)": 3639.9, "ZBL": 4191.4, "Kr–C": 3623.5, "Molière": 4673.5}, {"distance_Å": 0.6, "r²SCAN": 1936.4, "LDA": 1929.0, "PBE0": 1935.7, "ωB97M-V": 1938.3, "Hartree–Fock": 1936.9, "MP2": 1932.0, "CCSD(T)": 1934.2, "ZBL": 2303.8, "Kr–C": 1945.9, "Molière": 2618.4}, {"distance_Å": 0.7, "r²SCAN": 1098.5, "LDA": 1093.0, "PBE0": 1098.3, "ωB97M-V": 1100.6, "Hartree–Fock": 1100.4, "MP2": 1094.4, "CCSD(T)": 1097.1, "ZBL": 1335.0, "Kr–C": 1102.0, "Molière": 1512.0}, {"distance_Å": 0.8, "r²SCAN": 636.4, "LDA": 632.0, "PBE0": 636.6, "ωB97M-V": 638.5, "Hartree–Fock": 639.4, "MP2": 632.3, "CCSD(T)": 635.3, "ZBL": 804.7, "Kr–C": 648.2, "Molière": 891.8}, {"distance_Å": 0.9, "r²SCAN": 373.4, "LDA": 370.2, "PBE0": 374.0, "ωB97M-V": 375.6, "Hartree–Fock": 376.9, "MP2": 370.2, "CCSD(T)": 372.9, "ZBL": 500.6, "Kr–C": 391.8, "Molière": 534.5}, {"distance_Å": 1.0, "r²SCAN": 223.3, "LDA": 220.9, "PBE0": 224.1, "ωB97M-V": 225.4, "Hartree–Fock": 226.8, "MP2": 220.4, "CCSD(T)": 223.2, "ZBL": 319.7, "Kr–C": 241.6, "Molière": 324.4}, {"distance_Å": 1.1, "r²SCAN": 135.7, "LDA": 133.6, "PBE0": 136.5, "ωB97M-V": 137.7, "Hartree–Fock": 139.0, "MP2": 133.3, "CCSD(T)": 135.8, "ZBL": 209.0, "Kr–C": 151.2, "Molière": 198.8}, {"distance_Å": 1.2, "r²SCAN": 82.93, "LDA": 81.09, "PBE0": 83.7, "ωB97M-V": 84.77, "Hartree–Fock": 86.01, "MP2": 81.17, "CCSD(T)": 83.23, "ZBL": 139.5, "Kr–C": 95.69, "Molière": 122.9}, {"distance_Å": 1.3, "r²SCAN": 50.35, "LDA": 48.45, "PBE0": 51.06, "ωB97M-V": 51.94, "Hartree–Fock": 53.53, "MP2": 48.81, "CCSD(T)": 50.67, "ZBL": 94.93, "Kr–C": 61.11, "Molière": 76.49}, {"distance_Å": 1.4, "r²SCAN": 29.69, "LDA": 27.96, "PBE0": 30.46, "ωB97M-V": 31.4, "Hartree–Fock": 33.41, "MP2": 28.43, "CCSD(T)": 30.23, "ZBL": 65.7, "Kr–C": 39.3, "Molière": 47.9}, {"distance_Å": 1.5, "r²SCAN": 16.64, "LDA": 15.11, "PBE0": 17.44, "ωB97M-V": 18.36, "Hartree–Fock": 20.49, "MP2": 15.46, "CCSD(T)": 17.23, "ZBL": 46.19, "Kr–C": 25.43, "Molière": 30.14}, {"distance_Å": 1.6, "r²SCAN": 8.463, "LDA": 7.057, "PBE0": 9.282, "ωB97M-V": 10.17, "Hartree–Fock": 12.3, "MP2": 7.426, "CCSD(T)": 9.134, "ZBL": 32.92, "Kr–C": 16.53, "Molière": 19.05}, {"distance_Å": 1.8, "r²SCAN": 0.261, "LDA": -0.943, "PBE0": 1.091, "ωB97M-V": 1.916, "Hartree–Fock": 3.986, "MP2": -0.607, "CCSD(T)": 0.978, "ZBL": 17.34, "Kr–C": 7.074, "Molière": 7.701}, {"distance_Å": 2.0, "r²SCAN": -2.69, "LDA": -3.746, "PBE0": -1.888, "ωB97M-V": -1.114, "Hartree–Fock": 0.844, "MP2": -3.514, "CCSD(T)": -2.019, "ZBL": 9.492, "Kr–C": 3.066, "Molière": 3.151}, {"distance_Å": 2.2, "r²SCAN": -3.501, "LDA": -4.432, "PBE0": -2.751, "ωB97M-V": -2.05, "Hartree–Fock": -0.202, "MP2": -3.95, "CCSD(T)": -2.881, "ZBL": 5.349, "Kr–C": 1.343, "Molière": 1.303}], "closest_approach": {"about": "The turning point of a head-on collision with that energy in the centre-of-mass frame, by interpolating each method's energies.", "values": [{"energy_eV": 1, "distance_Å": {"r²SCAN": 1.77, "LDA": 1.729, "PBE0": 1.804, "ωB97M-V": 1.842, "Hartree–Fock": 1.984, "MP2": 1.74, "CCSD(T)": 1.799, "ZBL": 2.825, "Kr–C": 2.272, "Molière": 2.26}, "formulas'_errors_in_%_of_r²SCAN's_distance": {"ZBL": 59.6, "Kr–C": 28.3, "Molière": 27.7}, "of_the_methods_but_Hartree–Fock": {"spread_in_%_of_r²SCAN's_distance": 6.4, "against_ZBL": "all stop the atoms closer together"}}, {"energy_eV": 3, "distance_Å": {"r²SCAN": 1.709, "LDA": 1.677, "PBE0": 1.732, "ωB97M-V": 1.759, "Hartree–Fock": 1.844, "MP2": 1.685, "CCSD(T)": 1.728, "ZBL": 2.41, "Kr–C": 2.005, "Molière": 2.011}, "formulas'_errors_in_%_of_r²SCAN's_distance": {"ZBL": 41.0, "Kr–C": 17.4, "Molière": 17.7}, "of_the_methods_but_Hartree–Fock": {"spread_in_%_of_r²SCAN's_distance": 4.8, "against_ZBL": "all stop the atoms closer together"}}, {"energy_eV": 10, "distance_Å": {"r²SCAN": 1.577, "LDA": 1.557, "PBE0": 1.589, "ωB97M-V": 1.603, "Hartree–Fock": 1.639, "MP2": 1.562, "CCSD(T)": 1.587, "ZBL": 1.982, "Kr–C": 1.718, "Molière": 1.742}, "formulas'_errors_in_%_of_r²SCAN's_distance": {"ZBL": 25.7, "Kr–C": 8.9, "Molière": 10.5}, "of_the_methods_but_Hartree–Fock": {"spread_in_%_of_r²SCAN's_distance": 2.9, "against_ZBL": "all stop the atoms closer together"}}, {"energy_eV": 30, "distance_Å": {"r²SCAN": 1.398, "LDA": 1.388, "PBE0": 1.403, "ωB97M-V": 1.409, "Hartree–Fock": 1.422, "MP2": 1.39, "CCSD(T)": 1.401, "ZBL": 1.628, "Kr–C": 1.462, "Molière": 1.501}, "formulas'_errors_in_%_of_r²SCAN's_distance": {"ZBL": 16.5, "Kr–C": 4.6, "Molière": 7.4}, "of_the_methods_but_Hartree–Fock": {"spread_in_%_of_r²SCAN's_distance": 1.5, "against_ZBL": "all stop the atoms closer together"}}, {"energy_eV": 100, "distance_Å": {"r²SCAN": 1.162, "LDA": 1.158, "PBE0": 1.164, "ωB97M-V": 1.166, "Hartree–Fock": 1.168, "MP2": 1.158, "CCSD(T)": 1.162, "ZBL": 1.286, "Kr–C": 1.19, "Molière": 1.243}, "formulas'_errors_in_%_of_r²SCAN's_distance": {"ZBL": 10.7, "Kr–C": 2.4, "Molière": 7.0}, "of_the_methods_but_Hartree–Fock": {"spread_in_%_of_r²SCAN's_distance": 0.7, "against_ZBL": "all stop the atoms closer together"}}, {"energy_eV": 300, "distance_Å": {"r²SCAN": 0.942, "LDA": 0.94, "PBE0": 0.943, "ωB97M-V": 0.944, "Hartree–Fock": 0.944, "MP2": 0.94, "CCSD(T)": 0.942, "ZBL": 1.015, "Kr–C": 0.955, "Molière": 1.016}, "formulas'_errors_in_%_of_r²SCAN's_distance": {"ZBL": 7.7, "Kr–C": 1.3, "Molière": 7.8}, "of_the_methods_but_Hartree–Fock": {"spread_in_%_of_r²SCAN's_distance": 0.4, "against_ZBL": "all stop the atoms closer together"}}, {"energy_eV": 1000, "distance_Å": {"r²SCAN": 0.717, "LDA": 0.716, "PBE0": 0.717, "ωB97M-V": 0.717, "Hartree–Fock": 0.717, "MP2": 0.716, "CCSD(T)": 0.717, "ZBL": 0.756, "Kr–C": 0.718, "Molière": 0.778}, "formulas'_errors_in_%_of_r²SCAN's_distance": {"ZBL": 5.5, "Kr–C": 0.1, "Molière": 8.5}, "of_the_methods_but_Hartree–Fock": {"spread_in_%_of_r²SCAN's_distance": 0.2, "against_ZBL": "all stop the atoms closer together"}}, {"energy_eV": 3000, "distance_Å": {"r²SCAN": 0.529, "LDA": 0.529, "PBE0": 0.529, "ωB97M-V": 0.529, "Hartree–Fock": 0.529, "MP2": 0.529, "CCSD(T)": 0.529, "ZBL": 0.555, "Kr–C": 0.529, "Molière": 0.576}, "formulas'_errors_in_%_of_r²SCAN's_distance": {"ZBL": 4.8, "Kr–C": 0.0, "Molière": 8.8}, "of_the_methods_but_Hartree–Fock": {"spread_in_%_of_r²SCAN's_distance": 0.1, "against_ZBL": "all stop the atoms closer together"}}]}, "momentum_transfer_cross_section": {"about": "The classical scattering integral of 1 − cos θ over the impact area, at that energy in the centre-of-mass frame, by our own quadrature. A calculated curve counts only where it's positive, so the pair's attraction is left out. The nuclear stopping is the energy that the moving atom loses to one at rest, integrated over the impact area, and so is that area times half its loss in a head-on collision. It's for the elements' mean masses, and leaves out electronic stopping.", "values": [{"energy_eV": 100, "area_Å²": {"r²SCAN": 4.81, "LDA": 4.77, "PBE0": 4.82, "ωB97M-V": 4.84, "Hartree–Fock": 4.85, "MP2": 4.77, "CCSD(T)": 4.81, "ZBL": 5.97, "Kr–C": 5.03, "Molière": 5.42}, "formulas'_errors_in_%_of_r²SCAN's_area": {"ZBL": 24.2, "Kr–C": 4.7, "Molière": 12.8}, "nuclear_stopping": {"Pd on Hf": {"energy_in_the_laboratory_eV": 160, "eV_Å²": {"r²SCAN": 359.0, "ZBL": 446.0}}, "Hf on Pd": {"energy_in_the_laboratory_eV": 268, "eV_Å²": {"r²SCAN": 602.0, "ZBL": 748.0}}}}, {"energy_eV": 300, "area_Å²": {"r²SCAN": 3.23, "LDA": 3.22, "PBE0": 3.23, "ωB97M-V": 3.24, "Hartree–Fock": 3.24, "MP2": 3.21, "CCSD(T)": 3.23, "ZBL": 3.78, "Kr–C": 3.32, "Molière": 3.71}, "formulas'_errors_in_%_of_r²SCAN's_area": {"ZBL": 17.1, "Kr–C": 2.9, "Molière": 14.8}, "nuclear_stopping": {"Pd on Hf": {"energy_in_the_laboratory_eV": 479, "eV_Å²": {"r²SCAN": 724.0, "ZBL": 847.0}}, "Hf on Pd": {"energy_in_the_laboratory_eV": 803, "eV_Å²": {"r²SCAN": 1210.0, "ZBL": 1420.0}}}}, {"energy_eV": 1000, "area_Å²": {"r²SCAN": 1.93, "LDA": 1.92, "PBE0": 1.93, "ωB97M-V": 1.93, "Hartree–Fock": 1.93, "MP2": 1.92, "CCSD(T)": 1.93, "ZBL": 2.16, "Kr–C": 1.94, "Molière": 2.26}, "formulas'_errors_in_%_of_r²SCAN's_area": {"ZBL": 12.1, "Kr–C": 0.7, "Molière": 16.9}, "nuclear_stopping": {"Pd on Hf": {"energy_in_the_laboratory_eV": 1596, "eV_Å²": {"r²SCAN": 1440.0, "ZBL": 1610.0}}, "Hf on Pd": {"energy_in_the_laboratory_eV": 2677, "eV_Å²": {"r²SCAN": 2420.0, "ZBL": 2710.0}}}}, {"energy_eV": 3000, "area_Å²": {"r²SCAN": 1.09, "LDA": 1.09, "PBE0": 1.09, "ωB97M-V": 1.1, "Hartree–Fock": 1.09, "MP2": 1.09, "CCSD(T)": 1.09, "ZBL": 1.21, "Kr–C": 1.09, "Molière": 1.3}, "formulas'_errors_in_%_of_r²SCAN's_area": {"ZBL": 10.1, "Kr–C": 0.0, "Molière": 18.6}, "nuclear_stopping": {"Pd on Hf": {"energy_in_the_laboratory_eV": 4789, "eV_Å²": {"r²SCAN": 2450.0, "ZBL": 2700.0}}, "Hf on Pd": {"energy_in_the_laboratory_eV": 8032, "eV_Å²": {"r²SCAN": 4120.0, "ZBL": 4530.0}}}}]}, "electronic_states": {"about": "In r²SCAN. The screening is the energy as a share of the bare nuclei's repulsion. The spin is the excess of electrons with one spin over those with the other, or 2S. Where S² is well over S(S + 1), the determinant mixes several spin states, and its spin needn't be the true ground state's. Other methods' spins are given where their lowest configuration's differs. A dipole is positive if the second atom's end is. The next configuration's energy is over the lowest's, and is given only where one that was run lies within 1 eV. It has to differ in its numbers of σ, π, δ or φ electrons, or of doubly filled orbitals.", "values": [{"distance_Å": 0.35, "screening": 0.0804, "electrons": "42 σ, 48 π, 24 δ, 4 φ", "spin": 0, "S²": 0.0, "highest_filled_level_eV": -3.61, "dipole_D": 2.69, "starts_tried": 11}, {"distance_Å": 0.4, "screening": 0.0627, "electrons": "42 σ, 48 π, 24 δ, 4 φ", "spin": 0, "S²": 0.65, "highest_filled_level_eV": -3.29, "dipole_D": -0.94, "next_configuration_eV": 0.43, "starts_tried": 26}, {"distance_Å": 0.45, "screening": 0.049, "electrons": "43 σ, 49 π, 22 δ, 4 φ", "spin": 4, "S²": 6.01, "highest_filled_level_eV": -3.76, "dipole_D": -0.52, "next_configuration_eV": 0.03, "starts_tried": 25}, {"distance_Å": 0.5, "screening": 0.0382, "electrons": "43 σ, 50 π, 21 δ, 4 φ", "spin": 4, "S²": 6.01, "highest_filled_level_eV": -3.67, "dipole_D": 1.44, "next_configuration_eV": 0.36, "starts_tried": 21}, {"distance_Å": 0.6, "screening": 0.0244, "electrons": "43 σ, 50 π, 21 δ, 4 φ", "spin": 4, "S²": 6.0, "highest_filled_level_eV": -2.83, "dipole_D": 3.05, "spin_in_other_methods": {"LDA": 2, "PBE0": 2, "ωB97M-V": 2}, "next_configuration_eV": 0.14, "starts_tried": 25}, {"distance_Å": 0.7, "screening": 0.0161, "electrons": "44 σ, 50 π, 20 δ, 4 φ", "spin": 4, "S²": 6.0, "highest_filled_level_eV": -4.0, "dipole_D": 0.21, "next_configuration_eV": 0.67, "starts_tried": 22}, {"distance_Å": 0.8, "screening": 0.0107, "electrons": "44 σ, 50 π, 20 δ, 4 φ", "spin": 2, "S²": 2.02, "highest_filled_level_eV": -4.38, "dipole_D": 3.36, "spin_in_other_methods": {"Hartree–Fock": 4}, "next_configuration_eV": 0.27, "starts_tried": 21}, {"distance_Å": 0.9, "screening": 0.00705, "electrons": "44 σ, 50 π, 20 δ, 4 φ", "spin": 2, "S²": 2.04, "highest_filled_level_eV": -4.49, "dipole_D": 3.51, "next_configuration_eV": 0.63, "starts_tried": 17}, {"distance_Å": 1.0, "screening": 0.00468, "electrons": "44 σ, 50 π, 20 δ, 4 φ", "spin": 2, "S²": 2.02, "highest_filled_level_eV": -4.34, "dipole_D": 3.5, "spin_in_other_methods": {"Hartree–Fock": 4}, "next_configuration_eV": 0.71, "starts_tried": 16}, {"distance_Å": 1.1, "screening": 0.00313, "electrons": "44 σ, 50 π, 20 δ, 4 φ", "spin": 2, "S²": 2.04, "highest_filled_level_eV": -4.21, "dipole_D": 3.24, "spin_in_other_methods": {"Hartree–Fock": 4}, "next_configuration_eV": 0.44, "starts_tried": 17}, {"distance_Å": 1.2, "screening": 0.00209, "electrons": "44 σ, 50 π, 20 δ, 4 φ", "spin": 2, "S²": 2.16, "highest_filled_level_eV": -4.08, "dipole_D": 2.82, "next_configuration_eV": 0.17, "starts_tried": 18}, {"distance_Å": 1.3, "screening": 0.00137, "electrons": "45 σ, 49 π, 20 δ, 4 φ", "spin": 2, "S²": 2.01, "highest_filled_level_eV": -3.81, "dipole_D": 1.94, "next_configuration_eV": 0.08, "starts_tried": 18}, {"distance_Å": 1.4, "screening": 0.000871, "electrons": "45 σ, 48 π, 21 δ, 4 φ", "spin": 2, "S²": 2.01, "highest_filled_level_eV": -3.3, "dipole_D": 1.12, "spin_in_other_methods": {"LDA": 0, "MP2": 0, "CCSD(T)": 0}, "next_configuration_eV": 0.12, "starts_tried": 20}, {"distance_Å": 1.5, "screening": 0.000523, "electrons": "45 σ, 48 π, 21 δ, 4 φ", "spin": 2, "S²": 2.01, "highest_filled_level_eV": -3.32, "dipole_D": 1.22, "spin_in_other_methods": {"MP2": 0, "CCSD(T)": 0}, "next_configuration_eV": 0.41, "starts_tried": 19}, {"distance_Å": 1.6, "screening": 0.000284, "electrons": "45 σ, 48 π, 21 δ, 4 φ", "spin": 2, "S²": 2.02, "highest_filled_level_eV": -3.36, "dipole_D": 1.38, "spin_in_other_methods": {"MP2": 0, "CCSD(T)": 0}, "next_configuration_eV": 0.63, "starts_tried": 19}, {"distance_Å": 1.8, "screening": 9.85e-06, "electrons": "45 σ, 48 π, 21 δ, 4 φ", "spin": 2, "S²": 2.02, "highest_filled_level_eV": -3.5, "dipole_D": 1.86, "spin_in_other_methods": {"Hartree–Fock": 0, "MP2": 0, "CCSD(T)": 0}, "next_configuration_eV": 0.67, "starts_tried": 19}, {"distance_Å": 2.0, "screening": -0.000113, "electrons": "45 σ, 48 π, 21 δ, 4 φ", "spin": 2, "S²": 2.02, "highest_filled_level_eV": -3.66, "dipole_D": 2.27, "spin_in_other_methods": {"Hartree–Fock": 0, "MP2": 0, "CCSD(T)": 0}, "next_configuration_eV": 0.66, "starts_tried": 19}, {"distance_Å": 2.2, "screening": -0.000161, "electrons": "45 σ, 48 π, 21 δ, 4 φ", "spin": 2, "S²": 2.03, "highest_filled_level_eV": -3.75, "dipole_D": 2.45, "spin_in_other_methods": {"Hartree–Fock": 0, "MP2": 0, "CCSD(T)": 0}, "next_configuration_eV": 0.61, "starts_tried": 18}]}, "convergence_with_the_basis": [{"distance_Å": 0.5, "r²SCAN_eV": {"double_zeta": 3676.2, "triple_zeta": 3642.2, "quadruple_zeta": 3633.7}, "triple_over_quadruple_in_%": 0.2}, {"distance_Å": 0.9, "r²SCAN_eV": {"double_zeta": 381.3, "triple_zeta": 373.4, "quadruple_zeta": 371.1}, "triple_over_quadruple_in_%": 0.6}, {"distance_Å": 1.4, "r²SCAN_eV": {"double_zeta": 30.4, "triple_zeta": 29.69, "quadruple_zeta": 29.38}, "triple_over_quadruple_in_%": 1.0}, {"distance_Å": 1.6, "r²SCAN_eV": {"double_zeta": 8.764, "triple_zeta": 8.463, "quadruple_zeta": 8.302}, "triple_over_quadruple_in_%": 1.9}], "against_VASP": {"about": "How close VASP's PAW files can come. These are other runs than those above: r²SCAN without spin and with Fermi smearing of 0.3 eV, for the pair and its atoms, so that both codes treat spin and occupations alike. The values are free energies. VASP had its PBE-made files, a cubic box of 11 Å and the stated cutoff. Its error is against PySCF with all electrons, and includes those of its frozen cores, its overlapping spheres, its cutoff and its box, and that of PySCF's basis. The box's reached 3.5% in tests with Cs, at 3 eV. VASP's error is given as a percentage only where the all-electron repulsion is over 3 eV. A null is a run that didn't converge or finish, as VASP's may not where its spheres overlap far.", "values": [{"distance_Å": 1.1, "all_electrons_eV": 135.6, "VASP_eV": {"Pd and Hf at 400 eV": 13.87, "Pd_pv and Hf_pv at 400 eV": 138.6, "Pd_sv_GW and Hf_sv_GW at 900 eV": 149.2}, "error_in_%": {"Pd and Hf at 400 eV": -89.8, "Pd_pv and Hf_pv at 400 eV": 2.2, "Pd_sv_GW and Hf_sv_GW at 900 eV": 10.1}}, {"distance_Å": 1.2, "all_electrons_eV": 82.62, "VASP_eV": {"Pd and Hf at 400 eV": 5.942, "Pd_pv and Hf_pv at 400 eV": 88.13, "Pd_sv_GW and Hf_sv_GW at 900 eV": 92.13}, "error_in_%": {"Pd and Hf at 400 eV": -92.8, "Pd_pv and Hf_pv at 400 eV": 6.7, "Pd_sv_GW and Hf_sv_GW at 900 eV": 11.5}}, {"distance_Å": 1.3, "all_electrons_eV": 49.85, "VASP_eV": {"Pd and Hf at 400 eV": 2.155, "Pd_pv and Hf_pv at 400 eV": 54.24, "Pd_sv_GW and Hf_sv_GW at 900 eV": 55.51}, "error_in_%": {"Pd and Hf at 400 eV": -95.7, "Pd_pv and Hf_pv at 400 eV": 8.8, "Pd_sv_GW and Hf_sv_GW at 900 eV": 11.4}}, {"distance_Å": 1.4, "all_electrons_eV": 29.3, "VASP_eV": {"Pd and Hf at 400 eV": 0.258, "Pd_pv and Hf_pv at 400 eV": 32.02, "Pd_sv_GW and Hf_sv_GW at 900 eV": 32.39}, "error_in_%": {"Pd and Hf at 400 eV": -99.1, "Pd_pv and Hf_pv at 400 eV": 9.3, "Pd_sv_GW and Hf_sv_GW at 900 eV": 10.5}}, {"distance_Å": 1.5, "all_electrons_eV": 16.38, "VASP_eV": {"Pd and Hf at 400 eV": -1.119, "Pd_pv and Hf_pv at 400 eV": 17.84, "Pd_sv_GW and Hf_sv_GW at 900 eV": 17.98}, "error_in_%": {"Pd and Hf at 400 eV": -106.8, "Pd_pv and Hf_pv at 400 eV": 8.9, "Pd_sv_GW and Hf_sv_GW at 900 eV": 9.8}}, {"distance_Å": 1.6, "all_electrons_eV": 8.292, "VASP_eV": {"Pd and Hf at 400 eV": -2.076, "Pd_pv and Hf_pv at 400 eV": 8.988, "Pd_sv_GW and Hf_sv_GW at 900 eV": 9.074}, "error_in_%": {"Pd and Hf at 400 eV": -125.0, "Pd_pv and Hf_pv at 400 eV": 8.4, "Pd_sv_GW and Hf_sv_GW at 900 eV": 9.4}}, {"distance_Å": 1.8, "all_electrons_eV": 0.181, "VASP_eV": {"Pd and Hf at 400 eV": -3.225, "Pd_pv and Hf_pv at 400 eV": 0.267, "Pd_sv_GW and Hf_sv_GW at 900 eV": 0.279}}, {"distance_Å": 2.0, "all_electrons_eV": -2.753, "VASP_eV": {"Pd and Hf at 400 eV": -3.816, "Pd_pv and Hf_pv at 400 eV": -2.795, "Pd_sv_GW and Hf_sv_GW at 900 eV": -2.803}}, {"distance_Å": 2.2, "all_electrons_eV": -3.571, "VASP_eV": {"Pd and Hf at 400 eV": -3.908, "Pd_pv and Hf_pv at 400 eV": -3.621, "Pd_sv_GW and Hf_sv_GW at 900 eV": -3.612}}, {"distance_Å": 2.4, "all_electrons_eV": -3.505, "VASP_eV": {"Pd and Hf at 400 eV": -3.615, "Pd_pv and Hf_pv at 400 eV": -3.537, "Pd_sv_GW and Hf_sv_GW at 900 eV": -3.517}}]}, "notes_on_the_results": {"doubts": ["At 1.2 Å a coupled-cluster amplitude is over 0.25, so one determinant describes the pair poorly, and MP2 and CCSD(T) are less sure there.", "At 1.5, 1.6, 1.8 Å MP2 is over 1.5 eV and over 10% from CCSD(T), so its second order isn't enough there."]}, "run_times": ["a free atom's levels in PySCF, in r²SCAN and then Hartree–Fock, to choose its frozen core, 2 runs (1 atoms): 4 to 20 s each on 16 vCPUs (AMD EPYC).", "all-electron runs of a free atom in PySCF: a search of its configurations in r²SCAN, and then LDA, PBE0, ωB97M-V, Hartree–Fock, MP2 and CCSD(T), 2 runs (1 atoms): 96 to 361 s each on 16 vCPUs (AMD EPYC).", "all-electron runs of the pair at each distance in PySCF: a search of its configurations in r²SCAN, and then LDA, PBE0, ωB97M-V, Hartree–Fock, MP2 and CCSD(T) (2 atoms): 25,835 s on 32 vCPUs (Intel Xeon).", "a search of the pair's configurations, in all-electron Hartree–Fock in PySCF (2 atoms): 6,274 s on 32 vCPUs (Intel Xeon).", "all-electron runs of a free atom in PySCF, from each high-spin filling of its s and d orbitals: r²SCAN, LDA, PBE0, ωB97M-V, Hartree–Fock, MP2 and CCSD(T), 2 runs (1 atoms): 70 to 365 s each on 16 vCPUs (AMD EPYC, Intel Xeon).", "all-electron r²SCAN single points without spin in PySCF, of the pair and its atoms (2 atoms): 564 s on 16 vCPUs (AMD EPYC)."]}